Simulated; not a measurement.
{"formula": "Ba3Te2F2", "space_group": "C2/m", "property": "Bader charges", "method": {"name": "r²SCAN+rVV10, with Bader's analysis of the density", "program": "our DFT code", "known_error": "In our tests on over 100 crystals, our DFT code's and VASP's mean charges of an element differed by 0.01 e in the median, and by about 0.3 e at most, in perchlorates, where our DFT code's match a calculation with all the electrons."}, "notes": ["Sites are numbered by element in the order of the structure's list, and are given only where an element's atoms differ by 0.05 e or more.", "A Bader charge is not an oxidation state: in a salt it's usually smaller, and in an alloy it also counts how the atoms share the space.", "Our own script averages the atoms' charges, and gives any maximum of the density on a bond between two like atoms of a non-metal or metalloid to those atoms.", "The values leave out spin–orbit coupling.", "The remaining notes are on the crystal's structure and ground state.", "The gap in r²SCAN+rVV10 is typically 20 to 30% too narrow, by our tests.", "With spin–orbit coupling a gap in r²SCAN+rVV10 is usually too narrow, so it needn't be nearer the real one than the gap without."], "structure": {"cell": {"a": 13.564, "b": 4.586, "c": 8.352, "beta": 123.04}, "sites": [["Ba", "2a", 0, 0, 0], ["Ba", "4i", 0.1822, 0, 0.7314], ["Te", "4i", 0.4325, 0, 0.6601], ["F", "4i", 0.2138, 0, 0.0803]], "relaxed_in": "r²SCAN+rVV10", "starting_structure": "a calculated one from the Alexandria database"}, "values": {"mean_charges_e": {"Ba": 1.5, "Te": -1.38, "F": -0.87}, "charges_of_unlike_sites_e": {"Ba1": 1.42, "Ba2": 1.54}, "mean_basin_volumes_Å3": {"Ba": 27.3, "Te": 51.8, "F": 16.1}}, "ground_state": {"method": "r²SCAN+rVV10", "program": "our DFT code", "energy_above_hull_meV_per_atom": 82, "magnetic_order": "none"}, "run_times": {"this_property": ["Our DFT code, r²SCAN+rVV10 single point with Bader charges (7 atoms, 192 k-points): 23 s on 4 vCPUs (AMD EPYC)."]}}